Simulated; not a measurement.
{"material": "amorphous Zn₇₇W₁₄Ga₉ oxide", "nominal_atomic_percent": {"Ga": 3.87, "O": 56.99, "W": 6.02, "Zn": 33.12}, "how_its_cells_were_made": "The learned potential PET-MAD-S 1.6 cooled 6 melts of about 100 atoms (starting temperature 2100 to 2700 K) at 47 to 59 K/ps, with its pressure corrected to DFT's, to 45% of their starting temperature, and then to 300 K in a few ps. VASP, in r²SCAN+rVV10 without spin, then relaxed each glass's atoms and volume at 0 K. Springs kept the hot anions from pairing. So fast a quench leaves more disorder than a real glass has, and the composition may really crystallise or unmix.", "cell": "Number 6 of 6. One cell's values scatter about the glass's.", "atoms_in_the_cell": {"Ga": 4, "O": 57, "W": 6, "Zn": 33}, "structure": {"method": "A learned potential's quench, last relaxed in r²SCAN+rVV10 by our DFT code.", "cubic_cell_side_angstrom": 10.843, "positions_angstrom": {"Ga": [[3.46, 6.71, 6.53], [7.66, 2.9, 0.44], [10.67, 3.01, 6.9], [10.33, 1.81, 0.68]], "O": [[9.43, 10.54, 7.32], [4.68, 7.16, 0.33], [10.68, 7.74, 6.55], [1.4, 6.77, 3.86], [7.64, 6.07, 1.44], [9.59, 7.17, 3.68], [4.52, 3.63, 7.29], [2.92, 8.36, 5.9], [6.97, 0.25, 6.02], [6.61, 8.38, 3.53], [3.72, 7.53, 8.4], [6.04, 2.2, 9.02], [7.48, 8.64, 5.83], [9.26, 2.44, 8.03], [10.65, 9.64, 4.55], [3.12, 0.51, 1.62], [1.5, 10.35, 7.49], [10.48, 8.47, 9.7], [10.46, 4.16, 3.01], [5.06, 9.84, 8.27], [1.31, 2.84, 7.93], [9.56, 3.49, 0.33], [7.71, 10.14, 9.35], [2.09, 5.65, 7.12], [4.96, 2.0, 4.05], [8.26, 2.52, 4.84], [3.55, 5.59, 4.91], [4.83, 10.19, 4.59], [7.02, 7.6, 9.62], [10.19, 4.6, 6.02], [9.99, 5.62, 8.8], [5.09, 6.28, 2.86], [10.28, 1.2, 2.39], [8.34, 1.22, 0.27], [3.91, 0.89, 6.67], [7.26, 4.18, 10.03], [5.82, 9.75, 0.94], [5.31, 6.8, 6.5], [1.42, 2.74, 0.75], [10.68, 1.75, 5.55], [8.84, 9.16, 1.41], [0.1, 0.64, 10.16], [7.23, 4.4, 7.32], [5.22, 5.38, 9.23], [2.32, 0.23, 4.31], [7.04, 3.26, 2.1], [3.37, 8.14, 2.78], [2.49, 8.94, 10.47], [0.84, 9.3, 1.86], [7.4, 5.43, 4.38], [4.35, 2.92, 0.77], [7.3, 0.17, 3.3], [2.02, 6.11, 10.27], [2.59, 2.83, 5.22], [3.18, 1.24, 9.63], [2.72, 5.05, 2.19], [10.78, 6.12, 1.15]], "W": [[3.57, 1.39, 4.99], [3.24, 7.38, 10.12], [5.9, 3.91, 8.38], [3.02, 1.87, 0.49], [3.28, 6.29, 3.31], [6.56, 9.99, 4.6]], "Zn": [[9.23, 4.99, 1.69], [8.16, 7.65, 2.45], [7.56, 9.73, 7.5], [8.62, 8.63, 10.26], [6.57, 6.03, 10.68], [0.99, 4.5, 1.57], [5.2, 8.3, 1.99], [7.49, 10.61, 1.24], [2.64, 3.85, 6.97], [10.6, 5.57, 4.34], [8.75, 1.21, 6.23], [0.21, 5.99, 7.29], [5.97, 7.18, 8.15], [10.75, 9.18, 7.88], [1.19, 8.25, 5.17], [0.71, 0.07, 5.73], [6.52, 4.99, 2.74], [0.02, 6.56, 10.15], [6.83, 2.15, 3.64], [3.37, 9.6, 7.29], [5.91, 9.45, 9.94], [0.66, 9.69, 10.84], [9.1, 4.04, 9.17], [10.03, 2.46, 3.82], [1.4, 1.07, 8.64], [10.14, 10.17, 2.72], [4.86, 0.88, 8.42], [0.26, 7.55, 2.39], [8.2, 4.3, 5.63], [9.33, 8.31, 5.26], [9.06, 0.72, 9.11], [2.48, 9.86, 2.74], [6.44, 6.89, 5.01]]}}, "density": {"method": "The volume that VASP's r²SCAN+rVV10 gave after the learned potential's quench.", "known_error": "It was 4% from the measured density (root mean square) in 45 oxide glasses and dense films.", "g_per_cm3": 5.8}, "thermal_conductivity": {"method": "Calculated by the harmonic theory of Allen and Feldman, in r²SCAN+rVV10 without spin, by our plane-wave PAW DFT code. That relaxed the cell's atoms again at its volume, to 0.003 eV/Å, and found its force constants by perturbation theory, at 500 eV and Γ. They were interpolated to 4×4×4 wavevectors, with the long-ranged forces of the Born charges. A mode's diffusivity sums its couplings to the others by the heat flux, and we gave that sum's delta function a Gaussian's standard deviation of 0.93 meV, which is four spacings of the lower half of the modes. The modes have Bose–Einstein statistics, and the structure is frozen at every temperature. Anharmonicity, the long free paths of sound waves, any electrons' heat and a film's interfaces are left out.", "known_error": "It usually reads low, and it failed its check on films. For about 55 bulk oxide glasses at room temperature, it gave a median 0.8 of the measured value, and 0.65 to 1.1 for eight in ten. About a quarter of those were measured as diffusivities, which we multiplied by our own heat capacities. For 19 oxide and nitride films the median was 0.8 too, but that range was 0.5 to 1.6, and it predicted the changes between one laboratory's films no better than assuming none. In–Zn and In–Ga–Zn oxides read 0.45 to 0.75, and no oxide of Hf or Zr could be checked. Other temperatures are nearly unchecked, and the cold values can be much lower still, as Si₃N₄'s was at 100 K.", "at_300_k_w_per_m_k": 0.647, "along_x_y_and_z_at_300_k_w_per_m_k": [0.633, 0.637, 0.672], "by_temperature_w_per_m_k": {"100 K": 0.41, "150 K": 0.513, "200 K": 0.577, "250 K": 0.619, "300 K": 0.647, "400 K": 0.682, "500 K": 0.701, "600 K": 0.713}}, "dielectric_response": {"method": "Perturbation theory in r²SCAN+rVV10 by our DFT code, on a shifted 2×2×2 mesh, with the ions' part from the harmonic modes at Γ. One soft mode can dominate that part in a cell.", "known_error": "These weren't themselves checked against measurements. In 356 oxide cells both constants were a median 2% above those of a method in VASP, whose static constant erred by about 25% against measured oxides. That one was 1.6 to 1.8 times too high for five of nine films with much La or Zr, and only 0.4 to 0.6 of the four highest measured constants, those of Nb₂O₅, SrTa₂O₆, LaLuO₃ and a bismuth borate.", "electronic_dielectric_constant": 3.9, "static_dielectric_constant": 11.5, "mean_born_charges_e": {"Ga": 2.92, "O": -1.93, "W": 4.57, "Zn": 2.15}}, "run_times": ["r²SCAN+rVV10 relaxation, perturbation theory with a field and Allen–Feldman sums in our DFT code (100 atoms): 594 s on 16 vCPUs (AMD EPYC)."]}